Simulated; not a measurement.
{"formula": "TiNbN2", "space_group": "P4/mmm", "property": "dilute substitutional solute", "of": {"solute": "Pd"}, "method": {"name": "r²SCAN supercell, relaxed in a fixed cell and corrected for its strain", "program": "dft", "known_error": "In pure non-magnetic metals, plain r²SCAN missed 22 measured heats of solution by 0.13 eV on average and up to 0.5, 32 changes of volume by 0.6 Å³ and up to 3.8, with transition metals' the worst, and 18 bindings with a vacancy by 0.07 eV and up to 0.2, and all three heats at saturation were 0.3 to 0.7 eV too high; no compound was checked."}, "notes": ["One atom of Pd took the place of one of Nb or Ti or N in a supercell of 72 atoms that repeats every 9.7 Å, and the atoms were relaxed in the fixed cell. Each of four unlike sites was calculated.", "No site between the atoms was calculated. Each relaxation kept its starting symmetry, so a lower form with less would have been missed. Zero-point motion and the entropy of vibrations are left out.", "An element's sites are numbered in the order in which the structure lists them."], "caution": "The crystal's structure or ground state is in some doubt; see the notes after the results.", "values": {"replaces": "Nb", "heat_of_solution_from_its_element_eV": 2.22, "chemical_potential_of_the_replaced_atom_for_that_heat_from_its_element_eV": -1.65, "heat_of_solution_at_saturation_eV": 2.35, "change_of_volume_Å3_per_solute_atom": 2.6}, "structure": {"cell": {"a": 3.066, "c": 4.324}, "sites": [["Ti", "1a", 0, 0, 0], ["Nb", "1d", 0.5, 0.5, 0.5], ["N", "1b", 0, 0, 0.5], ["N", "1c", 0.5, 0.5, 0]], "relaxed_in": "r²SCAN", "starting_structure": "an ordered model of a disordered alloy, made by putting other elements into a structure from the Materials Project or the Crystallography Open Database and relaxing it with the learned potential PET-OMat"}, "ground_state": {"method": "r²SCAN", "program": "dft", "energy_above_hull_meV_per_atom": 119, "magnetic_order": "none"}, "notes_on_the_results": {"notes": ["Its heat of solution on Nb is 2.22 eV, counted from fcc Pd (space group Fm-3m, ferromagnetic in r²SCAN, unlike the real metal; the moments lower it by about 10 meV per atom). That is for the growth of the host that favours the solute most, with a chemical potential, counted from the element at 0 K, of −1.65 eV for Nb, in equilibrium with N₂ gas at 1000 K and 1 bar and solid TiN from the Materials Project. It would be 2.27 eV on Ti, 3.41 eV on N2 and 3.74 eV on N1, in the growth that favours each. So those differences aren't site preferences. In a growth in which the host is poorest in Nb, the Pd prefers the site of Nb to that of Ti by 0.05 eV. In a growth in which the host is poorest in Ti, the Pd prefers the site of Nb to that of Ti by 0.05 eV. In a growth in which the host is poorest in N, the Pd prefers the site of Nb to that of N2 by 0.02 eV. At saturation the heat on Nb is 2.35 eV, with chemical potentials, counted from the elements at 0 K, of −0.13 eV for Pd and −1.65 eV for Nb, in equilibrium with N₂ gas at 1000 K and 1 bar, solid TiN from the Materials Project and solid NbPd₈ from OQMD. That heat depends on how stable solid NbPd₈ really is, for which only a predicted structure was used. The higher that is, the less dissolves. The host lies 119 meV per atom above its competing phases, which set the chemical potentials. Its own atoms' are on average that much higher, and one element's may be several times that, which would shift the heats.", "Relaxing moves the nearest atoms: 6 N by 0.14 Å outwards on average. By the cell's stress and the host's bulk modulus, each atom of Pd would swell the crystal by 2.6 Å³, or 26% of a mean atom's volume. The Pd has next to no moment.", "The remaining notes are on the crystal's structure and ground state.", "Another structure of this formula, one from the Materials Project in space group R-3m, lies 20 meV per atom below the crystal."]}, "run_times": {"this_property": ["Choice of a supercell: 6 s on 16 vCPUs (Intel Xeon).", "r²SCAN single point (4 atoms, 3,888 k-points): 26 s on 4 vCPUs (AMD EPYC 9R45).", "r²SCAN single point, 14 runs: from 14 s (4 atoms, 3,888 k-points) to 4.0 min (72 atoms, 6×6×6 k-mesh) on 16 vCPUs (AMD EPYC), summing to 32 min.", "r²SCAN relaxation in a fixed cell, 8 runs (72 atoms, 3×3×3 k-mesh): from 53 s (6 steps) to 1.8 min (10 steps) on 16 vCPUs (AMD EPYC), summing to 10 min.", "Together these used 11 vCPU-hours.", "Its runs, timed or not, include those on the perfect crystal, but not any shared ones behind its elements' energies and its competing phases."]}}